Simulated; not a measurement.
{"formula": "Hf3ZnO", "space_group": "Cmcm", "property": "Bader charges", "method": {"name": "r²SCAN, with Bader's analysis of the density", "program": "our DFT code", "known_error": "In our tests on over 100 crystals, our DFT code's and VASP's mean charges of an element differed by 0.01 e in the median, and by about 0.3 e at most, in perchlorates, where our DFT code's match a calculation with all the electrons."}, "notes": ["A Bader charge is not an oxidation state: in a salt it's usually smaller, and in an alloy it also counts how the atoms share the space.", "Our own script averages the atoms' charges, and gives any maximum of the density on a bond between two like atoms of a non-metal or metalloid to those atoms.", "Electrons between the atoms, as in an electride, count as an atom's unless the density has a maximum there.", "The values leave out spin–orbit coupling."], "values": {"mean_charges_e": {"Hf": 1.04, "Zn": -1.6, "O": -1.52}, "mean_basin_volumes_Å3": {"Hf": 16.7, "Zn": 20.7, "O": 10.2}}, "structure": {"cell": {"a": 3.351, "b": 11.059, "c": 8.729}, "sites": [["Hf", "4c", 0, 0.0513, 0.25], ["Hf", "8f", 0, 0.3671, 0.0456], ["Zn", "4c", 0, 0.749, 0.25], ["O", "4a", 0, 0, 0]], "relaxed_in": "r²SCAN", "starting_structure": "a calculated one from the Alexandria database"}, "ground_state": {"method": "r²SCAN", "program": "our DFT code", "energy_above_hull_meV_per_atom": 40, "magnetic_order": "none"}, "run_times": {"this_property": ["Our DFT code, r²SCAN single point with Bader charges (10 atoms, 600 k-points): 56 s on 4 vCPUs (AMD EPYC)."]}}